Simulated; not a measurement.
{"step": "Cu(CH3NC(CH3)NCH2)* → Cu* + CH3NC(CH3)NCH2*", "face": "θ-CuAl₂(001)", "about": "Part of a network of reactions for the thermal atomic layer deposition of CuAl2 on itself. The slab was cut from the crystal at rev-vdW-DF2's lattice (a = 6.044, c = 4.870 Å), and is 7.1 Å thick, with its lowest 55% of atoms held and Al outermost. In rev-vdW-DF2 it had the lowest surface energy of 29 endings of 9 low-index faces that aren't polar, each in its smallest cell, at chemical potentials midway between those of the film's equilibria with its two neighbouring solids. In rev-vdW-DF2's tests of this slab with Cl, CO and an adatom, a finer k-mesh than the energies' moved an energy of adsorption by up to 0.07 eV (5.8%), a wider cell (where the site was the same) by 0.02 eV (1.8%), and more held layers by 0.10 eV (8.0%), where the percentages are of those energies' mean size. The film is taken to be this form of the crystal, though it may grow in another, or be amorphous.", "method": "Plane-wave PAW DFT in our DFT code. rev-vdW-DF2 made the structures and vibrations, from starts that learned potentials proposed, and r²SCAN+rVV10, optB88-vdW and RPBE are single points on those structures. optB88-vdW is close kin to rev-vdW-DF2, so their agreement shows little, and RPBE has no dispersion, so it binds large fragments too weakly. A star marks what is adsorbed. Each fragment is alone in its cell on a clean face, where a film that grows is crowded and rough. Energies are electronic, with no zero-point energy unless they say so. The slab is Al64Cu24, with its lowest 48 atoms held, in a cell of 1.46 nm² by 25 Å, with a dipole correction. Its k-mesh is 3×3 for structures and 3×3 for energies, which are extrapolated from a Gaussian smearing of 0.2 eV. Each energy had a search for lower electronic states. rev-vdW-DF2's also tested for a magnet, and the other methods have spin only where it found one. Wavenumbers are with the slab held still, so by the reduced mass the stretch of a bond to one of its atoms is too low, by up to about half where that atom is much the lighter. Reactants and products are each at their lowest found, and apart, from runs that aren't among those timed here. Atoms count as bonded within 1.22 times the sum of their covalent radii plus 0.1 Å, and hollows of different stacking aren't told apart.", "search": "The learned potential PET-MAD began 32 scans, and refined the lowest, which it also tried at 24 other places. Another learned potential climbed from 32 copies of the lowest tops. DFT tried 1 of the lowest paths, and a lower one may exist. Moves between sites and conformers are taken to be faster than the step. One calculator jumped between all these structures, which is the likely cause of any warning on its trajectory's energy.", "known_errors": ["Against 15 barriers of small molecules on Ru, Rh, Ir and NiAl, derived from measurements (three are those of functionals that match molecular beams, one of them RPBE), the mean absolute error was 0.41 eV (46% of the mean size) in rev-vdW-DF2, 0.50 (55%) in r²SCAN+rVV10, 0.35 (39%) in optB88-vdW and 0.16 (18%) in RPBE. On average rev-vdW-DF2 put the 7 from the gas 0.56 eV (77%) too low, the 5 splittings on the surface 0.29 eV (31%) too low and the 3 recombinations 0.28 eV (22%) too high. In rev-vdW-DF2, 29 differences between them of over 0.2 eV (0.87 on average) were 58% off, and 86% had the right sign. So rev-vdW-DF2 missed our pass mark (0.2 eV and 25%, with differences under 50% off and 85% right in sign). RPBE met it. Trends between faces are barely tested. No measured case had a halogen, a precursor or a large ligand, or was on Mo or a silicide.", "In all 26 whole reactions that were checked against tabulated enthalpies (of metal halides, carbonyls and RuO₄), all four methods put the way from the gaseous precursor to the film too far uphill, by a mean 1.6 to 1.9 eV a molecule (47% to 57% of the mean size). Their spread doesn't show this error, and how it's shared among the steps is unknown.", "A random 162 steps were searched again on PET-MAD alone, about three times as hard and from another seed. In rev-vdW-DF2 its top was over 0.1 eV lower (about 14% of a typical barrier) in 24, and that much higher in 11. Only 10 of the lower ones were converged saddles that lead to the products, and those were at most 0.5 eV lower.", "As a test of the program alone, VASP made r²SCAN+rVV10 single points on the same structures for 1099 steps of smaller fragments without spin. Its barriers differed from our DFT code's by a mean 0.004 eV (0.6% of their mean size), and by at most 0.03."], "outcome": "On the lowest proposed path DFT found no saddle, and its start relaxed straight to the products. The top is no stationary point: DFT relaxed it with its reacting coordinates held where PET-MAD's path was highest, and with springs on any other bond within the adsorbate that was about to part.", "top_above_the_reactants_eV": {"rev-vdW-DF2": 0.18, "r²SCAN+rVV10": 0.2, "optB88-vdW": 0.11, "RPBE": 0.46, "range": "0.35 eV, 147% of their mean size (0.09 eV without RPBE)"}, "reaction_energy_eV": {"rev-vdW-DF2": -0.3, "r²SCAN+rVV10": -0.51, "optB88-vdW": -0.34, "RPBE": -0.03, "range": "0.48 eV, 163% of their mean size (0.21 eV without RPBE)", "signs": "too near zero to tell"}, "rates": {"about": "By transition-state theory, at kT/h over the highest in free energy of the top and the two sides, with no tunnelling, diffusion or count of equivalent paths. Where two fragments meet, a constant is per site, and is to be multiplied by both coverages. The adsorbate's atoms vibrate harmonically on a rigid slab, with imaginary modes and those under 50 cm⁻¹ raised to that, which understates the entropy of what is loosely bound.", "°C": [200, 300, 400], "forward": {"rev-vdW-DF2_zero_point_change_to_the_top_eV": 0.0, "rev-vdW-DF2_prefactor_over_the_top_at_300_°C_per_s": "1.1e+12", "log10_rate_constant_per_s": {"rev-vdW-DF2": [10.2, 10.5, 10.7], "r²SCAN+rVV10": [9.9, 10.3, 10.5], "optB88-vdW": [10.9, 11.1, 11.2], "RPBE": [7.2, 8.0, 8.6], "range": [3.7, 3.1, 2.6], "range_without_RPBE": [1.0, 0.8, 0.7]}}, "backward": {"rev-vdW-DF2_zero_point_change_to_the_top_eV": -0.01, "rev-vdW-DF2_prefactor_over_the_top_at_300_°C_per_s": "1.9e+12", "log10_rate_constant_per_s": {"rev-vdW-DF2": [7.3, 8.2, 8.8], "r²SCAN+rVV10": [4.7, 6.1, 7.0], "optB88-vdW": [7.6, 8.4, 9.0], "RPBE": [7.1, 8.1, 8.7], "range": [2.9, 2.3, 2.0], "range_without_RPBE": [2.9, 2.3, 2.0]}}}, "in_rev-vdW-DF2": {"apart": {"Cu(CH3NC(CH3)NCH2)*": "Cu to 4 Al and 1 Cu; C to 1 Al; N to 1 Al", "Cu*": "Cu to 4 Al and 2 Cu", "CH3NC(CH3)NCH2*": "C to 1 Al; N to 2 Al; N to 1 Al"}, "along_the_path": {"top": {"eV_against_the_top_on_the_structures_mesh": 0.0, "parting_Cu1–N11_Å": 3.3, "bonded": "Cu to 3 Al and 1 Cu; C to 1 Al; N to 2 Al; N to 1 Al"}, "after": {"eV_against_the_top_on_the_structures_mesh": -0.14, "parting_Cu1–N11_Å": 2.78, "bonded": "Cu to 4 Al and 1 Cu; C to 1 Al; N to 2 Al; N to 1 Al"}}, "at_the_top": {"bonds_to_the_slab_Å": {"Cu1–Al(s)": [2.35, 2.4, 2.64], "Cu1–Cu(s)": [2.41], "C2–Al(s)": [2.04], "N5–Al(s)": [2.07, 2.13], "N11–Al(s)": [1.98]}, "own_bonds_Å": {"C2–N5": 1.51, "N5–C6": 1.4, "C6–C7": 1.5, "C6–N11": 1.31, "N11–C12": 1.47}, "bader_charge_e": -2.66, "bader_charges_e": {"Cu1": -0.89, "C2": -0.34, "N5": -1.47, "C6": 0.94, "C7": 0.02, "N11": -1.36, "C12": 0.31}, "work_function_eV": {"clean": 4.06, "with_it": 3.34}, "d_band_centre_of_the_bonded_atoms_when_clean_eV": -3.8, "largest_move_of_a_slab_atom_Å": 0.73, "wavenumbers_cm-1": "58 67 81 97 140 152 170 171 201 238 242 261 326 391 480 546 562 635 663 805 908 988 998 1078 1081 1126 1133 1158 1270 1351 1376 1399 1412 1420 1447 1449 1530 2894 2922 2946 2954 2990 3005 3024 3072", "structure_Å": "Cu1 0.00 0.00 1.11; C2 -4.82 -0.61 1.89; H3 -5.57 -0.11 2.52; H4 -4.34 -1.41 2.48; N5 -3.78 0.39 1.45; C6 -3.18 1.16 2.44; C7 -3.49 0.88 3.88; H8 -2.73 1.27 4.55; H9 -3.59 -0.20 4.05; H10 -4.46 1.33 4.15; N11 -2.34 2.11 2.09; C12 -1.76 2.98 3.13; H13 -1.22 3.79 2.64; H14 -1.04 2.42 3.75; H15 -2.54 3.41 3.77; Cu(s) -0.81 0.65 -1.06; Al(s) -2.39 -0.70 0.25; Al(s) 0.22 -2.20 0.31; Al(s) 1.23 1.82 0.15; Al(s) -5.71 -1.44 0.26; Al(s) -4.66 1.40 -0.13; Al(s) -1.77 2.54 0.25"}}, "doubts": ["Some of these results are doubtful; see the notes after them."], "notes_on_the_results": {"doubts": ["Cu* moves distant atoms of the slab by up to 0.63 Å, so its energy may include a change of the face itself."]}, "run_times": ["a search for a fragment's poses with the learned potential PET-MAD (103 atoms): 776 s on 16 vCPUs (AMD EPYC).", "a search for a step's saddles with the learned potential PET-MAD (103 atoms): 1,204 s on 16 vCPUs (AMD EPYC).", "rev-vdW-DF2 search for a saddle and its ends in our DFT code, with the learned potential PET-MAD choosing the steps, 2 runs (103 atoms): 686 to 848 s each on 32 vCPUs (AMD EPYC).", "rev-vdW-DF2 relaxation of a slab in our DFT code (88 atoms): 45 s on 16 vCPUs (AMD EPYC).", "rev-vdW-DF2 single point on a slab in our DFT code, with a search for lower electronic states, 3 runs (88 to 103 atoms): 29 to 352 s each on 16 vCPUs (AMD EPYC).", "r²SCAN+rVV10 single point on a slab in our DFT code, with a search for lower electronic states, 2 runs (88 to 103 atoms): 112 to 200 s each on 16 vCPUs (AMD EPYC).", "optB88-vdW single point on a slab in our DFT code, with a search for lower electronic states, 2 runs (88 to 103 atoms): 32 to 79 s each on 16 vCPUs (AMD EPYC).", "RPBE single point on a slab in our DFT code, with a search for lower electronic states, 2 runs (88 to 103 atoms): 34 to 64 s each on 16 vCPUs (AMD EPYC).", "searches for saddles and their ends with a learned potential, and not DFT (103 atoms): 39 s on one shared H100.", "rev-vdW-DF2 force constants of an adsorbate by finite differences in our DFT code, 3 runs (103 atoms): 1,002 to 1,389 s each on 16 vCPUs (AMD EPYC)."]}